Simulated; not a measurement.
{"formula": "La2RuIr3", "space_group": "P6_3/mmc", "property": "Mössbauer parameters", "of": {"nucleus": "193Ir"}, "method": {"name": "r²SCAN", "program": "dft", "known_error": "These runs use's own PAW data, which differ from the ground state's."}, "notes": ["Spin–orbit coupling is left out, which can move the gradients at and beside Ir. In our tests it moved some heavy elements' by next to nothing, and Bi's in Bi₂Se₃ by over half."], "structure": {"cell": {"a": 5.454, "c": 8.843}, "sites": [["La", "4f", "1/3", "2/3", 0.069], ["Ru", "2a", 0, 0, 0], ["Ir", "6h", 0.8332, 0.6664, 0.25]], "relaxed_in": "r²SCAN", "starting_structure": "a guess, made by putting other elements into a known structure and scaling its cell"}, "values": {"sites": {"Ir": {"isomer_shift_mm_per_s": 1.26, "quadrupole_splitting_mm_per_s": -3.83, "Vzz_1e21_V_per_m2": -24.7, "asymmetry": 0.2, "Vzz_axis": "at right angles to c"}}}, "ground_state": {"method": "r²SCAN", "program": "dft", "energy_above_hull_meV_per_atom": 43, "magnetic_order": "none"}, "notes_on_the_results": {"notes": ["The parameters are for atoms at rest. Velocities are for the γ ray of 73 keV. The splitting has the sign of eQVzz, for the ground level's tabulated quadrupole moment Q of +751 mb (Stone, IAEA, INDC(NDS)-0833, 2021).", "By Löwdin's projections in the DFT code, Ir's d orbitals hold 7.96 electrons, and dxy + dx²−y² − (dxz + dyz)/2 − dz² is +0.20, with z along the axis of Vzz. These counts move charge from anions to cations, so they compare only between sites with like neighbours, and to about 0.03 electron. A positive imbalance makes Vzz more positive, but uneven p orbitals, which aren't counted, often outweigh it.", "The isomer shift is against Ir metal, from the density at the nucleus by a straight line that is fitted to the measured shifts of 7 sites. So few sites make the known error itself unsure, and five of them are complex ions, which we calculated in salts of our own choice."]}, "run_times": {"this_property": ["r²SCAN single point with electric field gradients (12 atoms, 1,152 k-points): 2.0 min on 4 vCPUs (Intel Xeon).", "r²SCAN single point with electric field gradients on a coarser k-mesh as a check (12 atoms, 486 k-points): 29 s on 4 vCPUs (Intel Xeon).", "r²SCAN single point (12 atoms, 486 k-points): 30 s on 4 vCPUs (AMD EPYC).", "Together these used 12 vCPU-minutes."]}}